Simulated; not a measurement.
{"formula": "SrAg", "space_group": "Pnma", "property": "electron–phonon coupling and superconductivity", "method": {"name": "Harmonic phonons and their coupling to the electrons by linear response in r²SCAN, without spin–orbit coupling, and then the isotropic Eliashberg equations, with an assumed μ* of 0.13, the conventional value (arXiv:cond-mat/9604124), which we take at the phonons' root mean square energy", "program": "dft", "known_error": "In our tests on 39 superconductors it gave 0.3 to 5.5 times the measured transition temperature, and typically 1.3 times, on 20 its λ was typically 1.5 times the value inferred from experiment, and a few metals that hardly superconduct, or don't, got transitions of up to 12 K."}, "notes": ["The mesh of phonons stands for a supercell 11 Å wide. The electrons' smearing of 0.4 eV, with which the phonons were calculated, can hide a weak charge-density wave. For the sums over the Fermi surface, the phonons and their coupling were interpolated onto a much denser mesh.", "A transition temperature of zero means that none was found down to 0.1 K."], "caution": "Some of these results are doubtful; see the notes after them.", "structure": {"cell": {"a": 16.676, "b": 4.767, "c": 6.362}, "sites": [["Sr", "4c", 0.0348, 0.25, 0.245], ["Sr", "4c", 0.285, 0.25, 0.0079], ["Ag", "4c", 0.1082, 0.25, 0.7569], ["Ag", "4c", 0.3577, 0.25, 0.4967]], "relaxed_in": "r²SCAN", "starting_structure": "a measured one from the Crystallography Open Database"}, "values": {"electron_phonon_coupling_lambda": 0.2, "lambda_by_the_element_that_moves": {"Sr": 0.09, "Ag": 0.11}, "three_lowest_branches_share_of_lambda_percent": 14, "most_strongly_coupled_share_of_the_zone_that_gives_half_of_lambda_percent": 46, "superconducting_temperature_K": 0.0, "superconducting_temperature_at_other_mu_star_K": {"0.10": 0, "0.16": 0}, "superconducting_temperature_anisotropic_K": 0.0, "sommerfeld_coefficient_with_phonon_enhancement_mJ_per_K2_per_mol_of_formula_units": 3.1, "states_of_both_spins_at_fermi_level_per_eV_per_atom": 0.54, "plasma_energy_eV": 3.5, "root_mean_square_fermi_speed_1e6_m_per_s": 0.52, "coupling_weighted_logarithmic_mean_phonon_energy_meV": 8.5, "coupling_weighted_root_mean_square_phonon_energy_meV": 9.9, "lambda_times_mean_square_phonon_energy_meV2": 20, "phonon_energy_below_which_half_of_lambda_lies_meV": 9.3, "highest_phonon_energy_meV": 15}, "ground_state": {"method": "r²SCAN", "program": "dft", "energy_above_hull_meV_per_atom": 0, "magnetic_order": "none"}, "notes_on_the_results": {"notes": ["With an eighth of the points on the mesh for the Fermi surface, λ comes out within 1%. The full mesh's density of states is within 3% of the converged one. The phonons' own mesh wasn't refined. At q = (0, 0, 0.5), q = (0, 0.5, 0.5), q = (0.5, 0, 0), q = (0.5, 0, 0.5), q = (0.5, 0.5, 0) and q = (0.5, 0.5, 0.5) in the reciprocal axes of the cell that is given, where a distortion would double the primitive cell, the phonons are merely interpolated, so an instability there could be missed."]}, "run_times": {"this_property": ["r²SCAN single point, 2 runs (16 atoms): 25 s (216 k-points) and 41 s (24 k-points) on 4 vCPUs (AMD EPYC).", "r²SCAN relaxation (16 atoms, 80 k-points, 2 steps): 64 s on 4 vCPUs (Intel Xeon Platinum 8488C).", "r²SCAN DFPT electron–phonon coupling with its ground state, Boltzmann resistivity and Eliashberg equations (16 atoms, 108 k-points, 4-point q-mesh, 2,048-point fine k- and q-mesh): 2.6 h on 60 vCPUs (Intel Xeon).", "Together these used 155 vCPU-hours."]}}